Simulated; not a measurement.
{"formula": "AgMoO2(PO4)", "space_group": "P2_1/c", "property": "Bader charges", "method": {"name": "r²SCAN, with Bader's analysis of the density", "program": "our DFT code", "known_error": "In our tests on over 100 crystals, our DFT code's and VASP's mean charges of an element differed by 0.01 e in the median, and by about 0.3 e at most, in perchlorates, where our DFT code's match a calculation with all the electrons."}, "notes": ["Sites are numbered by element in the order of the structure's list, and are given only where an element's atoms differ by 0.05 e or more.", "A Bader charge is not an oxidation state: in a salt it's usually smaller, and in an alloy it also counts how the atoms share the space.", "Our own script averages the atoms' charges, and gives any maximum of the density on a bond between two like atoms of a non-metal or metalloid to those atoms.", "The remaining notes are on the crystal's structure and ground state.", "r²SCAN puts Cu's and Ag's filled d levels too high, so such a compound's gap is typically 0.8 to 1.5 eV too narrow, and can close."], "values": {"mean_charges_e": {"Ag": 0.82, "Mo": 2.86, "P": 3.89, "O": -1.26}, "charges_of_unlike_sites_e": {"O1": -0.91, "O2": -1.43, "O3": -0.83, "O4": -1.43, "O5": -1.49, "O6": -0.88, "O7": -1.48, "O8": -1.43, "O9": -1.49, "O10": -0.88, "O11": -1.41, "O12": -1.48}, "mean_basin_volumes_Å3": {"Ag": 19.1, "Mo": 8.9, "P": 2.7, "O": 13.9}}, "structure": {"cell": {"a": 6.346, "b": 11.924, "c": 13.408, "beta": 115.66}, "sites": [["Ag", "4e", 0.0829, 0.213, 0.1255], ["Ag", "4e", 0.3725, 0.7019, 0.8587], ["Mo", "4e", 0.1438, 0.1014, 0.8851], ["Mo", "4e", 0.3759, 0.6019, 0.1311], ["P", "4e", 0.1897, 0.1129, 0.4356], ["P", "4e", 0.3663, 0.5414, 0.6233], ["O", "4e", 0.0373, 0.1644, 0.7556], ["O", "4e", 0.0626, 0.5683, 0.1208], ["O", "4e", 0.1072, 0.9613, 0.8581], ["O", "4e", 0.1492, 0.6164, 0.5959], ["O", "4e", 0.1957, 0.2374, 0.4656], ["O", "4e", 0.2741, 0.6752, 0.0078], ["O", "4e", 0.2918, 0.0704, 0.0624], ["O", "4e", 0.2955, 0.096, 0.3526], ["O", "4e", 0.3342, 0.0509, 0.5429], ["O", "4e", 0.444, 0.7037, 0.2316], ["O", "4e", 0.4765, 0.1083, 0.9174], ["O", "4e", 0.4961, 0.5248, 0.7476]], "relaxed_in": "r²SCAN", "starting_structure": "a calculated one from the Materials Project"}, "ground_state": {"method": "r²SCAN", "program": "our DFT code", "energy_above_hull_meV_per_atom": 0, "magnetic_order": "none"}, "run_times": {"this_property": ["Our DFT code, r²SCAN single point with Bader charges (72 atoms, 54 k-points): 77 s on 16 vCPUs (AMD EPYC)."]}}